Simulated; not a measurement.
{"series": "Ions by the loss of OMe from SiMe(OMe)ₙ, in the gas", "what_changes": "the number of OMe ligands, n", "about": "These values are gathered from the members' own records, and the series may have further members that aren't given here. A pair of members is compared in the methods that have both. The methods disagree on it if two put it in opposite orders, each by more than any stated margin, and it's otherwise too close to tell if one is within that margin. Signs are counted likewise. A percentage is null where the mean size is within the margin. Agreement between methods doesn't show that they're right.", "quantities": [{"quantity": "the threshold at 0 K of dissociative attachment, with the electron on what is lost, in eV", "methods_and_checks": ["A threshold is the least energy that an electron has to bring for the parts at rest, with no barrier or resonance calculated, and a negative one means that the step gives out energy. Single points in PySCF, in a triple-zeta basis with diffuse functions (quadruple zeta for CCSD(T)), on ωB97X-D3(BJ) structures, with a shared spin–orbit shift and, unless the value is vertical, zero-point energy. A member may never have been made. Each ion has the lowest form that any start reached. Other isomers weren't searched for, and may lie lower. Thresholds of attachment aren't checked against measurements."], "members": [{"member": "e⁻ + SiMe(OMe) → SiMe + OCH3⁻", "ωB97M-V": 3.28, "PBE0-D3(BJ)": 3.1, "r²SCAN-D4": 3.07, "B2GP-PLYP-D3(BJ)": 3.22, "CCSD(T)": 3.22}, {"member": "e⁻ + SiMe(OMe)2 → SiMe(OMe) + OCH3⁻", "ωB97M-V": 1.67, "PBE0-D3(BJ)": 1.92, "r²SCAN-D4": 2.0, "B2GP-PLYP-D3(BJ)": 1.87, "CCSD(T)": 1.8}, {"member": "e⁻ + SiMe(OMe)3 → SiMe(OMe)2 + OCH3⁻", "ωB97M-V": 3.82, "PBE0-D3(BJ)": 3.56, "r²SCAN-D4": 3.51, "B2GP-PLYP-D3(BJ)": 3.74, "CCSD(T)": 3.8}], "agreement": {"margin": 0.05, "all methods": {"on_each_member's_sign": {"agree": 3, "disagree": 0}, "on_each_pair's_order": {"agree": 3, "disagree": 0}}, "PBE0-D3(BJ) against ωB97M-V": {"on_each_member's_sign": {"agree": 3, "disagree": 0}, "on_each_pair's_order": {"agree": 3, "disagree": 0}, "mean_difference": -0.0633, "mean_absolute_difference_as_percent_of_the_mean_size": 7.9, "mean_absolute_difference_in_changes_between_members_as_percent_of_their_mean_size": 23.7}, "r²SCAN-D4 against ωB97M-V": {"on_each_member's_sign": {"agree": 3, "disagree": 0}, "on_each_pair's_order": {"agree": 3, "disagree": 0}, "mean_difference": -0.0633, "mean_absolute_difference_as_percent_of_the_mean_size": 9.7, "mean_absolute_difference_in_changes_between_members_as_percent_of_their_mean_size": 29.8}, "B2GP-PLYP-D3(BJ) against ωB97M-V": {"on_each_member's_sign": {"agree": 3, "disagree": 0}, "on_each_pair's_order": {"agree": 3, "disagree": 0}, "mean_difference": 0.02, "mean_absolute_difference_as_percent_of_the_mean_size": 3.9, "mean_absolute_difference_in_changes_between_members_as_percent_of_their_mean_size": 13.0}, "CCSD(T) against ωB97M-V": {"on_each_member's_sign": {"agree": 3, "disagree": 0}, "on_each_pair's_order": {"agree": 3, "disagree": 0}, "mean_difference": 0.0167, "mean_absolute_difference_as_percent_of_the_mean_size": 2.4, "mean_absolute_difference_in_changes_between_members_as_percent_of_their_mean_size": 8.8}}}, {"quantity": "the threshold at 0 K of dissociative ionisation, in eV", "methods_and_checks": ["A threshold is the least energy that an electron has to bring for the parts at rest, with no barrier or resonance calculated, and a negative one means that the step gives out energy. Single points in PySCF, in a triple-zeta basis with diffuse functions (quadruple zeta for CCSD(T)), on ωB97X-D3(BJ) structures, with a shared spin–orbit shift and, unless the value is vertical, zero-point energy. A member may never have been made. Each ion has the lowest form that any start reached. Other isomers weren't searched for, and may lie lower. The check that follows covers only the members that are marked as within it. On 16 measured thresholds of dissociative ionisation (of halomethanes, three hydrides and three carbonyls), ωB97M-V is off by a mean of 0.25 eV (2.1%), which passes the limit of 3% that was set beforehand, as do its trends."], "members": [{"member": "e⁻ + SiMe(OMe) → SiMe⁺ + OCH3 + 2 e⁻", "ωB97M-V": 11.53, "PBE0-D3(BJ)": 11.57, "r²SCAN-D4": 11.63, "B2GP-PLYP-D3(BJ)": 11.67, "CCSD(T)": 11.77}, {"member": "e⁻ + SiMe(OMe)2 → SiMe(OMe)⁺ + OCH3 + 2 e⁻", "ωB97M-V": 11.06, "PBE0-D3(BJ)": 11.06, "r²SCAN-D4": 11.05, "B2GP-PLYP-D3(BJ)": 11.17, "CCSD(T)": 11.32}, {"member": "e⁻ + SiMe(OMe)3 → SiMe(OMe)2⁺ + OCH3 + 2 e⁻", "ωB97M-V": 11.08, "PBE0-D3(BJ)": 10.94, "r²SCAN-D4": 10.95, "B2GP-PLYP-D3(BJ)": 11.09, "CCSD(T)": 11.26}], "agreement": {"margin": 0.05, "all methods": {"on_each_member's_sign": {"agree": 3, "disagree": 0}, "on_each_pair's_order": {"agree": 2, "disagree": 0, "too_close_to_tell": 1}}, "PBE0-D3(BJ) against ωB97M-V": {"on_each_member's_sign": {"agree": 3, "disagree": 0}, "on_each_pair's_order": {"agree": 2, "disagree": 0, "too_close_to_tell": 1}, "mean_difference": -0.0333, "mean_absolute_difference_as_percent_of_the_mean_size": 0.5, "mean_absolute_difference_in_changes_between_members_as_percent_of_their_mean_size": 38.3}, "r²SCAN-D4 against ωB97M-V": {"on_each_member's_sign": {"agree": 3, "disagree": 0}, "on_each_pair's_order": {"agree": 2, "disagree": 0, "too_close_to_tell": 1}, "mean_difference": -0.0133, "mean_absolute_difference_as_percent_of_the_mean_size": 0.7, "mean_absolute_difference_in_changes_between_members_as_percent_of_their_mean_size": 48.9}, "B2GP-PLYP-D3(BJ) against ωB97M-V": {"on_each_member's_sign": {"agree": 3, "disagree": 0}, "on_each_pair's_order": {"agree": 2, "disagree": 0, "too_close_to_tell": 1}, "mean_difference": 0.0867, "mean_absolute_difference_as_percent_of_the_mean_size": 0.8, "mean_absolute_difference_in_changes_between_members_as_percent_of_their_mean_size": 27.7}, "CCSD(T) against ωB97M-V": {"on_each_member's_sign": {"agree": 3, "disagree": 0}, "on_each_pair's_order": {"agree": 2, "disagree": 0, "too_close_to_tell": 1}, "mean_difference": 0.227, "mean_absolute_difference_as_percent_of_the_mean_size": 2.0, "mean_absolute_difference_in_changes_between_members_as_percent_of_their_mean_size": 17.0}}}, {"quantity": "the threshold at 0 K of dissociative attachment, with the electron on what remains, in eV", "methods_and_checks": ["A threshold is the least energy that an electron has to bring for the parts at rest, with no barrier or resonance calculated, and a negative one means that the step gives out energy. Single points in PySCF, in a triple-zeta basis with diffuse functions (quadruple zeta for CCSD(T)), on ωB97X-D3(BJ) structures, with a shared spin–orbit shift and, unless the value is vertical, zero-point energy. A member may never have been made. Each ion has the lowest form that any start reached. Other isomers weren't searched for, and may lie lower. Thresholds of attachment aren't checked against measurements."], "members": [{"member": "e⁻ + SiMe(OMe) → SiMe⁻ + OCH3", "ωB97M-V": 4.04, "PBE0-D3(BJ)": 3.57, "r²SCAN-D4": 3.46, "B2GP-PLYP-D3(BJ)": 3.96, "CCSD(T)": 3.92}, {"member": "e⁻ + SiMe(OMe)2 → SiMe(OMe)⁻ + OCH3", "ωB97M-V": 3.13, "PBE0-D3(BJ)": 3.07, "r²SCAN-D4": 3.09, "B2GP-PLYP-D3(BJ)": 3.31, "CCSD(T)": 3.24}, {"member": "e⁻ + SiMe(OMe)3 → SiMe(OMe)2⁻ + OCH3", "ωB97M-V": 4.04, "PBE0-D3(BJ)": 3.93, "r²SCAN-D4": 3.95, "B2GP-PLYP-D3(BJ)": 4.21, "CCSD(T)": 4.17}], "agreement": {"margin": 0.05, "all methods": {"on_each_member's_sign": {"agree": 3, "disagree": 0}, "on_each_pair's_order": {"agree": 2, "disagree": 0, "too_close_to_tell": 1}}, "PBE0-D3(BJ) against ωB97M-V": {"on_each_member's_sign": {"agree": 3, "disagree": 0}, "on_each_pair's_order": {"agree": 2, "disagree": 0, "too_close_to_tell": 1}, "mean_difference": -0.213, "mean_absolute_difference_as_percent_of_the_mean_size": 5.7, "mean_absolute_difference_in_changes_between_members_as_percent_of_their_mean_size": 45.1}, "r²SCAN-D4 against ωB97M-V": {"on_each_member's_sign": {"agree": 3, "disagree": 0}, "on_each_pair's_order": {"agree": 2, "disagree": 0, "too_close_to_tell": 1}, "mean_difference": -0.237, "mean_absolute_difference_as_percent_of_the_mean_size": 6.3, "mean_absolute_difference_in_changes_between_members_as_percent_of_their_mean_size": 59.3}, "B2GP-PLYP-D3(BJ) against ωB97M-V": {"on_each_member's_sign": {"agree": 3, "disagree": 0}, "on_each_pair's_order": {"agree": 2, "disagree": 0, "too_close_to_tell": 1}, "mean_difference": 0.09, "mean_absolute_difference_as_percent_of_the_mean_size": 3.8, "mean_absolute_difference_in_changes_between_members_as_percent_of_their_mean_size": 28.6}, "CCSD(T) against ωB97M-V": {"on_each_member's_sign": {"agree": 3, "disagree": 0}, "on_each_pair's_order": {"agree": 2, "disagree": 0, "too_close_to_tell": 1}, "mean_difference": 0.04, "mean_absolute_difference_as_percent_of_the_mean_size": 3.2, "mean_absolute_difference_in_changes_between_members_as_percent_of_their_mean_size": 27.5}}}]}